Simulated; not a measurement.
{"formula": "Y2Pt3AuGe4", "space_group": "P-4m2", "property": "relaxed structure and formation energy", "method": {"name": "r²SCAN", "program": "dft", "known_error": "On alloys and other crystals with few anions or none in our tests, it missed measured formation enthalpies by 0.05 eV per atom and volumes by 1.5% on average. Its competing phases and elements may have used any of our builds. Put on one zero, their energies agreed within 0.13 meV per atom in nine of ten, but about one magnetic run in fifty ended in another state."}, "notes": ["A learned potential took the relaxation's first steps, and DFT finished it. No distortion of lower symmetry was looked for, except any that an order of spins or orbitals brings, so the crystal may be unstable against one.", "The values with spin–orbit coupling rest on a further run, with no atom moved. All the others leave it out.", "The hull is built from a list of measured and predicted phases of these elements, in the same method. Most of those were relaxed by a learned potential and then loosely by DFT, which in a few left the potential's cell as it was.", "In our tests the cohesive energies of 22 transition metals missed by 0.4 eV per atom on average, and a compound carries its elements' errors in proportion.", "The states at the Fermi level are averaged over about 0.1 eV.", "A label such as Pt1 counts that element's sites, in the structure's order.", "The formation energy is relative to hcp Y (ferromagnetic in r²SCAN, unlike the real metal; the moments lower that metal by about 40 meV per Y atom), fcc Pt, fcc Au and diamond Ge.", "Our list of phases has no other structure of this formula, so none was compared."], "values": {"formation_energy_eV_per_atom": -0.839, "energy_above_hull_meV_per_atom": 21, "cohesive_energy_eV_per_atom": 5.26, "band_gap_eV": 0.0, "states_at_fermi_level_per_eV_per_atom": 0.43, "unenhanced_sommerfeld_coefficient_mJ_per_K2_per_mol_of_atoms": 1.0, "density_g_per_cm3": 11.07, "volume_Å3_per_atom": 18.75, "magnetic_order": "none", "formation_energy_with_spin_orbit_eV_per_atom": -0.832, "band_gap_with_spin_orbit_eV": 0.0, "states_at_fermi_level_with_spin_orbit_per_eV_per_atom": 0.43, "dimensions_of_bonding": 3, "is_polar": false, "nearest_neighbours_Å": {"Pt–Ge": 2.41, "Au–Ge": 2.57, "Y–Ge": 3.25}, "neighbours": {"Y": "8 Ge (4 at 3.25 and 4 at 3.32 Å), 6 Pt (4 at 3.30 and 2 at 3.32 Å) and 2 Au at 3.32 Å [1 more Ge at 3.93 Å]", "Pt1": "4 Ge at 2.57 Å, 4 Au at 3.05 Å and 4 Y at 3.32 Å", "Pt2": "5 Ge (1 at 2.41 and 4 at 2.49 Å) and 4 Y at 3.30 Å", "Au": "4 Ge at 2.57 Å, 4 Pt at 3.05 Å and 4 Y at 3.32 Å", "Ge1 and Ge2": "4 Pt at 2.49 Å, 4 Ge at 3.05 Å and 4 Y at 3.32 Å", "Ge3": "3 Pt (1 at 2.41 and 2 at 2.57 Å), 2 Au at 2.57 Å and 4 Y at 3.25 Å"}, "shortest_distances_of_other_pairs_Å": {"Pt–Pt": 3.93}, "lowest_mixture_of_other_formulas": [{"formula": "Y3Pt4Ge6", "space_group": "P2_1/m", "share_of_atoms": 0.506, "formation_energy_eV_per_atom": -0.942, "structure_is_from": "the Materials Project"}, {"formula": "YPt2Ge2", "space_group": "P2_1/c", "share_of_atoms": 0.25, "formation_energy_eV_per_atom": -0.951, "structure_is_by_analogy": true}, {"formula": "YAu3", "space_group": "Pmmn", "share_of_atoms": 0.133, "formation_energy_eV_per_atom": -0.759, "structure_is_from": "the Materials Project"}, {"formula": "Pt2Ge3", "space_group": "Pnma", "share_of_atoms": 0.111, "formation_energy_eV_per_atom": -0.408, "structure_is_from": "the Materials Project"}], "energy_above_that_mixture_meV_per_atom": 21}, "structure": {"cell": {"a": 4.308, "c": 10.101}, "sites": [["Y", "2g", 0, 0.5, 0.2505], ["Pt", "1a", 0, 0, 0], ["Pt", "2g", 0, 0.5, 0.6227], ["Au", "1b", 0.5, 0.5, 0], ["Ge", "1c", 0.5, 0.5, 0.5], ["Ge", "1d", 0, 0, 0.5], ["Ge", "2g", 0, 0.5, 0.8617]], "relaxed_in": "r²SCAN", "before_relaxation": {"source": "a calculated one from the Alexandria database", "space_group": "P-4m2", "cell": {"a": 4.329, "c": 10.253}, "sites": [["Y", "2g", 0, 0.5, 0.2469], ["Pt", "1a", 0, 0, 0], ["Pt", "2g", 0, 0.5, 0.6249], ["Au", "1b", 0.5, 0.5, 0], ["Ge", "1c", 0.5, 0.5, 0.5], ["Ge", "1d", 0, 0, 0.5], ["Ge", "2g", 0, 0.5, 0.8613]]}}, "notes_on_the_results": {"notes": ["No lower state came from starting with parallel spins."]}, "run_times": {"relaxation_and_ground_state": ["The learned potential PET-MAD, first guess at the structure, which DFT may not use (10 atoms): 10 s on 4 vCPUs (AMD EPYC).", "r²SCAN single point, 5 runs (10 atoms): from 11 s (192 k-points, light settings) to 26 s (486 k-points) on 4 vCPUs (AMD EPYC), summing to 96 s.", "r²SCAN relaxation (10 atoms, 196 k-points, 6 steps): 26 s on 4 vCPUs (AMD EPYC).", "r²SCAN relaxation (10 atoms, 486 k-points, 5 steps): 13 s on 16 vCPUs (AMD EPYC).", "r²SCAN single point with band energies (10 atoms, 256 k-points, bands at 126 k-points): 8 s on 16 vCPUs (AMD EPYC).", "r²SCAN single point with density of states (10 atoms, 147 k-points, 1,176-point k-mesh for the density of states): 37 s on 4 vCPUs (AMD EPYC).", "r²SCAN+SOC single point with density of states (10 atoms, 147 k-points, 1,176-point k-mesh for the density of states): 41 s on 16 vCPUs (AMD EPYC).", "Together these used 28 vCPU-minutes."]}}